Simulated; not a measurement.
{"formula": "Cu", "space_group": "R-3m", "property": "optical response and colour of a metal", "method": {"name": "r²SCAN", "program": "dft", "known_error": "In our tests on 21 metals, its reflectance near 633 nm missed the measured one by 4 percentage points in the median, but by 19 to 28 in copper, TiN and AuAl₂, and in an earlier test by 38 in VN."}, "notes": ["The spectrum is that of independent particles, without local fields or spin–orbit coupling. The free electrons' damping isn't calculated, but taken as 0.1 eV. The transitions between bands are smeared by 0.1 eV, and their lifetimes, which would smooth peaks and dips, are left out.", "A reflectance is a flat surface's at normal incidence, and the colour is that of its mirror reflection in daylight. They and ε are means over polarisations. The film is free-standing and has that mean ε, and the sunlight is AM1.5G. The sphere is far smaller than the wavelength, and a value for a range is a mean over photon energy.", "r²SCAN puts the filled d bands of Cu too high, so any transitions from them begin too low, in a true metal by some tenths of an eV.", "The lowest plasmon is taken as the first energy at which ε₁ rises through zero with an ε₂ under 2, or under 5 if that zero is sharp."], "caution": "The crystal's structure or ground state is in some doubt; see the notes after the results.", "structure": {"cell": {"a": 2.526, "c": 18.635}, "sites": [["Cu", "3a", 0, 0, 0], ["Cu", "6c", 0, 0, 0.2224]], "relaxed_in": "r²SCAN", "starting_structure": "a calculated one from the Alexandria database"}, "values": {"unscreened_plasma_energy_of_free_electrons_eV": 8.88, "polarisation_of_plasmon_and_onset": "none, as they are those of the mean ε", "lowest_plasmon_eV": null, "interband_onset_eV": null, "reflectance_percent": {"450 nm": 62, "550 nm": 68, "633 nm": 70, "650 nm": 69}, "permittivity_at_633_nm": {"ε1": -12, "ε2": 14}, "interband_ε2": {"0.5 eV": 7.6, "0.75 eV": 7.0, "1 eV": 2.8, "1.25 eV": 2.2, "1.5 eV": 2.6, "2 eV": 12, "3 eV": 7.0, "5 eV": 7.0}, "plasmonic_quality_−ε1/ε2_at_633_nm": 0.9, "colour_CIELAB": {"L*": 86, "a*": -1, "b*": 5, "C*": 5}, "sunlight_absorbed_by_an_opaque_piece_percent": 22, "daylight_through_a_10_nm_film_percent": 32, "width_of_hyperbolic_range_eV": 0.0, "absorption_of_a_small_sphere_in_water_um2_per_um3": {"400 to 700 nm": 23, "700 to 1350 nm": 3.2}, "mean_interband_ε2_from_800_to_2500_nm": 4.4}, "measured": ["Measured on Cu (Fm-3m): plasma energy 8.9 eV.", "Measured on Cu (Fm-3m): plasma energy 9.3 eV (optical constants).", "Measured on Cu (Fm-3m): plasma energy 8.8 eV (Drude fit to optical data)."], "ground_state": {"method": "r²SCAN", "program": "dft", "energy_above_hull_meV_per_atom": 6, "magnetic_order": "none"}, "notes_on_the_results": {"notes": ["The mean ε₁ first rises through zero at 4.69 eV, but with an ε₂ of 4.3 that is too damped to count as a plasmon. With such a loss a zero counts only if its width is under a fifth of its energy, and this one's width is 1.25 eV. The mean ε has no plasmon up to 21 eV.", "Up to 8 eV, the mean ε₂ of the transitions between bands has local peaks of 10 at 0.6 eV, 13 at 1.9 eV and 7.3 at 5.2 eV. It is already over 1 at 0.3 eV, the lowest energy that is looked at, so no onset is given.", "Between 0.5 and 5 eV, a small sphere of it in water absorbs with its most prominent peak at 4.30 eV, where its cross-section for each volume is 84 μm² per μm³ and ε is −2.0 + 4.4i for the polarisation that absorbs most. The sphere's plasmon needs ε₁ near −3.5 and a small ε₂.", "The remaining notes are on the crystal's structure and ground state.", "Another structure of this formula, a measured one (COD 9013014) in space group Fm-3m, lies 6 meV per atom below the crystal."]}, "run_times": {"this_property": ["r²SCAN single point with independent-particle optics (3 atoms, 2,000 k-points, 13 empty bands): 13 min on 4 vCPUs (AMD EPYC)."]}}